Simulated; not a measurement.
{"formula": "K2NaInBr6", "space_group": "P2_1/c", "property": "electric field gradients and quadrupole couplings", "method": {"name": "r²SCAN+rVV10", "program": "dft", "known_error": "In our tests on 74 crystals, 83 quadrupole couplings of various elements lay typically 10% from the measured ones, and within 25% four times in five, though small ones can be far off."}, "notes": ["The gradients are for atoms at rest. Vzz is the tensor's principal value of largest size. A coupling is the size of eQVzz/h, for the isotope's tabulated quadrupole moment Q (Stone, IAEA, INDC(NDS)-0833, 2021). A site's number counts its element's sites in the structure's order.", "Spin–orbit coupling is left out, which can move the gradients at and beside In. In our tests it moved some heavy elements' by next to nothing, and Bi's in Bi₂Se₃ by over half.", "The remaining notes are on the crystal's structure and ground state.", "The gap of a halide in r²SCAN+rVV10 is typically 25 to 35% too narrow, by our tests."], "structure": {"cell": {"a": 7.347, "b": 7.845, "c": 12.915, "beta": 124.24}, "sites": [["K", "4e", 0.2196, 0.0862, 0.7513], ["Na", "2a", 0, 0, 0], ["In", "2d", 0.5, 0, 0.5], ["Br", "4e", 0.1482, 0.1812, 0.4504], ["Br", "4e", 0.2752, 0.7054, 0.4517], ["Br", "4e", 0.3621, 0.0186, 0.2594]], "relaxed_in": "r²SCAN+rVV10", "starting_structure": "a calculated one from the Alexandria database"}, "values": {"sites": {"K": {"Vzz_1e21_V_per_m2": -0.66, "asymmetry": 0.19, "isotope": "39K", "quadrupole_coupling_size_MHz": 0.964, "highest_NQR_line_MHz": 0.485}, "Na": {"Vzz_1e21_V_per_m2": 0.168, "asymmetry": 0.52, "isotope": "23Na", "quadrupole_coupling_size_MHz": 0.422, "highest_NQR_line_MHz": 0.22}, "In": {"Vzz_1e21_V_per_m2": 1.25, "asymmetry": 0.59, "isotope": "115In", "quadrupole_coupling_size_MHz": 23.4, "highest_NQR_line_MHz": 3.79}, "Br1": {"Vzz_1e21_V_per_m2": 24.9, "asymmetry": 0.01, "Vzz_axis": "towards a neighbouring In", "isotope": "79Br", "quadrupole_coupling_size_MHz": 186, "highest_NQR_line_MHz": 93.0}, "Br2": {"Vzz_1e21_V_per_m2": 25.2, "asymmetry": 0.09, "Vzz_axis": "towards a neighbouring In", "isotope": "79Br", "quadrupole_coupling_size_MHz": 188, "highest_NQR_line_MHz": 94.1}, "Br3": {"Vzz_1e21_V_per_m2": 25.9, "asymmetry": 0.16, "Vzz_axis": "towards a neighbouring In", "isotope": "79Br", "quadrupole_coupling_size_MHz": 194, "highest_NQR_line_MHz": 97.2}}}, "ground_state": {"method": "r²SCAN+rVV10", "program": "dft", "energy_above_hull_meV_per_atom": 0, "magnetic_order": "none"}, "notes_on_the_results": {"notes": ["By Löwdin's projections, Br1's p orbital along the axis of Vzz holds 1.68 electrons, and the two across it 1.93 each on average; Br2's p orbital along the axis of Vzz holds 1.69 electrons, and the two across it 1.94 each on average; Br3's p orbital along the axis of Vzz holds 1.68 electrons, and the two across it 1.94 each on average. These counts move charge from anions to cations, so they compare only between sites with like neighbours, and to about 0.03 electron. In our tests such counts followed large changes of a gradient, but not always those of about 10%.", "The remaining notes are on the crystal's structure and ground state.", "An estimate puts this formula's other structure higher. It rests on a stored DFT result in the DFT code's r²SCAN, shifted by a fit to the scale of the DFT code's r²SCAN+rVV10. Only the shift depends on a structure that a learned potential relaxed."]}, "run_times": {"this_property": ["r²SCAN+rVV10 single point with electric field gradients (20 atoms, 72 k-points): 21 s on 16 vCPUs (Intel Xeon).", "r²SCAN+rVV10 single point (20 atoms, 72 k-points): 32 s on 16 vCPUs (Intel Xeon).", "Together these used 14 vCPU-minutes."]}}